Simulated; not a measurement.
{"formula": "Sr2Sn(OH)8", "space_group": "P2_1/c", "property": "elastic stiffness", "method": {"name": "r²SCAN, from the stresses under strains of about 1% with the atoms relaxed, at 0 K", "program": "dft", "known_error": "In our tests of r²SCAN on semiconductors and insulators without moments, the bulk modulus was typically 6% from the measured one (167 crystals), and the shear modulus 4%, mostly too high (57)."}, "notes": ["The constants are the independent ones, in Voigt's notation, with x along a and y in the plane of a and b.", "The first three moduli are a polycrystal's, as Hill's means of Reuss's and Voigt's bounds, and they give the sound speeds and the Debye temperature. The hydrostatic bulk modulus is a single crystal's, in the limit of zero pressure. The minimum conductivity is Cahill's estimate of what vibrations alone would carry in the same solid fully disordered, at high temperature, and isn't the crystal's.", "An elastically stable crystal can still have unstable vibrations.", "The values leave out spin–orbit coupling.", "The remaining notes are on the crystal's structure and ground state.", "The gap in r²SCAN is typically 20 to 30% too narrow, by our tests."], "caution": "The crystal's structure or ground state is in some doubt; see the notes after the results.", "values": {"bulk_modulus_GPa": 58.7, "shear_modulus_GPa": 32.8, "young_modulus_GPa": 83.0, "poisson_ratio": 0.26, "elastically_stable": true, "elastic_constants_GPa": {"C11": 99.4, "C12": 35.0, "C13": 34.0, "C22": 103, "C23": 41.8, "C33": 108, "C44": 37.5, "C55": 27.9, "C66": 34.2, "C15": 1.9, "C25": 2.2, "C35": 7.9, "C46": 2.7}, "density_g_per_cm3": 3.83, "hydrostatic_bulk_modulus_GPa": 58.3, "bulk_modulus_bounds_GPa": [58.3, 59.0], "shear_modulus_bounds_GPa": [32.5, 33.2], "universal_anisotropy_index": 0.12, "bulk_over_shear_modulus": 1.79, "young_moduli_along_x_y_z_GPa": [83.2, 81.0, 84.5], "linear_compressibilities_along_x_y_z_per_TPa": [6.36, 5.45, 5.34], "longitudinal_sound_speed_km_per_s": 5.17, "transverse_sound_speed_km_per_s": 2.93, "mean_sound_speed_km_per_s": 3.26, "debye_temperature_K": 453, "minimum_lattice_thermal_conductivity_W_per_m_K": 1.3}, "structure": {"cell": {"a": 5.998, "b": 11.065, "c": 6.102, "beta": 112.88}, "sites": [["Sr", "4e", 0.2738, 0.1294, 0.6044], ["Sn", "2a", 0, 0, 0], ["O", "4e", 0.0159, 0.1723, 0.8702], ["O", "4e", 0.1175, 0.5605, 0.2442], ["O", "4e", 0.3524, 0.0268, 0.2402], ["O", "4e", 0.4435, 0.7267, 0.4706], ["H", "4e", 0.144, 0.6997, 0.7365], ["H", "4e", 0.2397, 0.6241, 0.3257], ["H", "4e", 0.3624, 0.7416, 0.0673], ["H", "4e", 0.4231, 0.0858, 0.1686]], "relaxed_in": "r²SCAN", "starting_structure": "a measured one from the Crystallography Open Database"}, "ground_state": {"method": "r²SCAN", "program": "dft", "energy_above_hull_meV_per_atom": 0, "magnetic_order": "none"}, "notes_on_the_results": {"notes": ["The remaining notes are on the crystal's structure and ground state.", "Learned potentials relaxed some other structures of this formula and put them higher, and DFT didn't calculate them, so one may still be lower."]}, "run_times": {"this_property": ["r²SCAN relaxation in a fixed cell for the elastic constants, 9 runs (38 atoms, 48 k-points): from 12 s (3 steps) to 34 s (6 steps) on 16 vCPUs (AMD EPYC), summing to 3.6 min."]}}